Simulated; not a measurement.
{"formula": "Pt", "space_group": "Fm-3m", "property": "electron–phonon coupling and superconductivity", "method": {"name": "Harmonic phonons and their coupling to the electrons by linear response in r²SCAN, without spin–orbit coupling, and then the isotropic Eliashberg equations, with an assumed μ* of 0.13, the conventional value (arXiv:cond-mat/9604124), which we take at the phonons' root mean square energy", "program": "dft", "known_error": "In our tests on 39 superconductors it gave 0.3 to 5.5 times the measured transition temperature, and typically 1.3 times, on 20 its λ was typically 1.5 times the value inferred from experiment, and a few metals that hardly superconduct, or don't, got transitions of up to 12 K."}, "notes": ["The mesh of phonons stands for a supercell 14 Å wide. The electrons' smearing of 0.4 eV, with which the phonons were calculated, can hide a weak charge-density wave.", "Spin fluctuations are left out, and if they are strong here they would lower the transition, or remove it. Spin–orbit coupling is left out, which may matter with Pt.", "Our own script gets the gap at 0 K, which is Δ and not 2Δ, from the isotropic transition by Mitrović's fit, the coherence length from that gap, and the penetration depth from λ and the plasma energy, as means over directions for a crystal without defects."], "caution": "The crystal's structure or ground state is in some doubt; see the notes after the results.", "values": {"electron_phonon_coupling_lambda": 0.61, "most_strongly_coupled_share_of_the_zone_that_gives_half_of_lambda_percent": 29, "superconducting_temperature_K": 1.7, "superconducting_temperature_at_other_mu_star_K": {"0.10": 2.5, "0.16": 1.1}, "superconducting_temperature_anisotropic_K": 2.1, "superconducting_temperature_by_mcmillans_formula_K": 1.9, "superconducting_temperature_by_allen_and_dynes_formula_K": 1.9, "superconducting_gap_meV": 0.26, "gap_spread_percent": 66, "london_penetration_depth_nm": 28, "coherence_length_nm": 240, "sommerfeld_coefficient_with_phonon_enhancement_mJ_per_K2_per_mol_of_formula_units": 7.7, "states_of_both_spins_at_fermi_level_per_eV_per_atom": 2.02, "plasma_energy_eV": 8.9, "root_mean_square_fermi_speed_1e6_m_per_s": 0.48, "coupling_weighted_logarithmic_mean_phonon_energy_meV": 9.6, "coupling_weighted_root_mean_square_phonon_energy_meV": 12, "lambda_times_mean_square_phonon_energy_meV2": 82, "phonon_energy_below_which_half_of_lambda_lies_meV": 11, "highest_phonon_energy_meV": 24}, "measured": ["The measured resistivity is 10.5 μΩ cm, at 293 K (quoted by Wikipedia).", "The measured Sommerfeld coefficient is 6.55 mJ/K² per mole of formula units, from measured heat capacities (assessed by Furukawa et al., Journal of Physical and Chemical Reference Data, 1974).", "A measured resistivity includes scattering by defects, and in a magnet by spins.", "A measured coefficient includes the enhancement of the electrons' mass by phonons and by spin fluctuations.", "Measured: Sommerfeld coefficient 6.6 mJ/(K²·mol of atoms).", "Measured: Sommerfeld coefficient 6.724 mJ/(K²·mol of atoms).", "Measured: Sommerfeld coefficient 7 mJ/(K²·mol of atoms) (low-temperature limit).", "Measured: electron–phonon coupling constant 0.6 (empirical, from tunnelling, Tc and specific heat).", "Measured: plasma energy 5.15 eV (fcc, optical).", "Measured: plasma energy 6.6 eV (300 K, infrared Drude fit).", "Measured: superconducting temperature 0.0019 K (only powdered Pt superconducts)."], "structure": {"cell": {"a": 3.94}, "sites": [["Pt", "4a", 0, 0, 0]], "relaxed_in": "r²SCAN", "starting_structure": "a measured one from the Crystallography Open Database"}, "ground_state": {"method": "r²SCAN", "program": "dft", "energy_above_hull_meV_per_atom": 0, "magnetic_order": "none"}, "notes_on_the_results": {"notes": ["The anisotropic transition temperature is from equations that let the gap vary over the Fermi surface, and follow the density of states away from the Fermi level. At a quarter of that temperature, the middle 90% of the states at the Fermi level have gaps of 0.20 to 0.40 meV, a spread of 66% of their mean.", "With an eighth of the points on the mesh for the Fermi surface, λ comes out within 1%, and the transition within 0.1 K. The full mesh's density of states is within 3% of the converged one. The phonons' own mesh wasn't refined. The phonons were calculated directly at none of the wavevectors that would double the primitive cell, so an instability there could be missed.", "The remaining notes are on the crystal's structure and ground state.", "Learned potentials relaxed some other structures of this formula and put them higher, and DFT didn't calculate them, so one may still be lower."]}, "run_times": {"this_property": ["r²SCAN single point (1 atom, 8×8×8 k-mesh): 1 s on 4 vCPUs (AMD EPYC).", "r²SCAN relaxation, 2 runs (1 atom, 4 steps): 3 s (18×18×18 k-mesh) and 11 s (24×24×24 k-mesh) on 4 vCPUs.", "r²SCAN DFPT electron–phonon coupling with its ground state, Boltzmann resistivity and Eliashberg equations (1 atom, 15×15×15 k-mesh, 5×5×5 q-mesh, 42×42×42 fine k- and q-mesh): 11 min on 16 vCPUs (AMD EPYC).", "Together these used 2.9 vCPU-hours."]}}